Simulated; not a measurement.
{"formula": "MnNi9Si2", "space_group": "P4/mmm", "property": "electric field gradients and quadrupole couplings", "method": {"name": "r²SCAN", "program": "our DFT code", "known_error": "In our tests on 74 crystals, none a known magnet or with a U, 83 quadrupole couplings lay typically 10% from the measured ones, but small ones can be far off, and in four salts with nearly degenerate d orbitals Fe's Mössbauer splittings were mostly 1.6 to 3 times too large."}, "notes": ["The gradients are for atoms at rest. Vzz is the tensor's principal value of largest size. A coupling is the size of eQVzz/h, for the isotope's tabulated quadrupole moment Q (Stone, IAEA, INDC(NDS)-0833, 2021). A site's number counts its element's sites in the structure's order.", "The gradient at Ni1, Ni2, Ni3 and Ni4 is less sure than the known error says. In our repeats of gradients over 0.3 × 10²¹ V/m² that passed our other checks, our DFT code's and VASP's sizes differed by over a quarter at 17 of 48 sites of Ni and 12 of 44 of Ir, against 4% of all others.", "The gradients are those of the magnetic state, whose order, uneven filling of the orbitals or slight distortion can give a site a gradient or an asymmetry that the structure's symmetry forbids. Where it makes a site's atoms differ, the largest is given. An NQR line leaves out the hyperfine field of that order, which would split it.", "The remaining notes are on the crystal's structure and ground state.", "r²SCAN can give a metal moments that are too large, or that the real one lacks, and can choose the wrong order."], "caution": "Some of these results are doubtful; see the notes after them.", "structure": {"cell": {"a": 3.5, "c": 10.458}, "sites": [["Mn", "1a", 0, 0, 0], ["Ni", "1c", 0.5, 0.5, 0], ["Ni", "2e", 0, 0.5, 0.5], ["Ni", "2h", 0.5, 0.5, 0.3373], ["Ni", "4i", 0, 0.5, 0.1729], ["Si", "2g", 0, 0, 0.3334]], "relaxed_in": "r²SCAN", "starting_structure": "a calculated one from the Alexandria database"}, "values": {"sites": {"Mn": {"Vzz_1e21_V_per_m2": 0.68, "asymmetry": 0.0, "Vzz_axis": "along c", "isotope": "55Mn", "quadrupole_coupling_size_MHz": 5.41, "highest_NQR_line_MHz": 1.62}, "Ni1": {"Vzz_1e21_V_per_m2": 2.07, "asymmetry": 0.0, "isotope": "61Ni", "quadrupole_coupling_size_MHz": 8.1, "highest_NQR_line_MHz": 4.05}, "Ni2": {"Vzz_1e21_V_per_m2": -4.32, "asymmetry": 0.01, "isotope": "61Ni", "quadrupole_coupling_size_MHz": 16.9, "highest_NQR_line_MHz": 8.47}, "Ni3": {"Vzz_1e21_V_per_m2": -3.94, "asymmetry": 0.0, "isotope": "61Ni", "quadrupole_coupling_size_MHz": 15.4, "highest_NQR_line_MHz": 7.71}, "Ni4": {"Vzz_1e21_V_per_m2": -1.03, "asymmetry": 0.19, "isotope": "61Ni", "quadrupole_coupling_size_MHz": 4.03, "highest_NQR_line_MHz": 2.03}, "Si": {"Vzz_1e21_V_per_m2": -0.1, "asymmetry": 0.0}}}, "ground_state": {"method": "r²SCAN", "program": "our DFT code", "energy_above_hull_meV_per_atom": 17, "magnetic_order": "ferromagnetic"}, "notes_on_the_results": {"notes": ["At Mn, a coarser mesh of k-points changes the gradient by 12%.", "By Löwdin's projections, Mn's d orbitals hold 5.69 electrons, and dxy + dx²−y² − (dxz + dyz)/2 − dz² is +0.02, with z along the axis of Vzz. These counts move charge from anions to cations, so they compare only between sites with like neighbours, and to about 0.03 electron. A positive imbalance makes Vzz more positive, but uneven p orbitals, which aren't counted, often outweigh it.", "At Ni1, Ni2, Ni3, Ni4 and Si, a coarser mesh of k-points may change the gradient by up to a quarter, or by 0.04 × 10²¹ V/m² where it is small."]}, "run_times": {"this_property": ["Our DFT code, r²SCAN single point with electric field gradients, 2 runs (12 atoms, spin-polarised): 56 s (726 k-points) and 1.8 min (1,452 k-points) on 16 vCPUs (Intel Xeon).", "Our DFT code, r²SCAN single point (12 atoms, 784 k-points, spin-polarised): 68 s on 16 vCPUs (Intel Xeon).", "Together these used 61 vCPU-minutes."]}}